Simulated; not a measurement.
{"formula": "Zn3As2", "space_group": "P4_2/nmc", "property": "cell", "units": {"volume": "Å³ per atom", "a": "Å", "c": "Å"}, "notes": ["A calculated cell leaves out zero-point and thermal expansion, unless its method names them.", "The starting structure is a calculated one from the Materials Project, with 40 atoms in the primitive cell.", "A method without structure_from relaxed the crystal itself. Its time sums all of its runs on this crystal, with any search of magnetic orders. A method with structure_from starts from that ground state, whose runs its time leaves out, and so does one with relaxed_again_from, which then relaxes the crystal by its own method. Runs on elements and free atoms, which many crystals share, are mostly left out too. Machines differ, so like runs' times can differ severalfold. K-points are counted before symmetry."], "calculated": {"learned potentials": [{"method": "MACE-MPA-0 (a learned potential that was trained on PBE), at its own relaxed structure and not DFT's", "program": "UPET 0.3.1; MACE 0.3.16; ASE 3.30", "calculation": "a look by learned potentials", "values": {"volume": 21.35}, "vCPU_hours": 0.5, "longest_run": "The learned potentials MACE-MPA-0, PET-MAD, PET-OMat and PET-OMATPES, relaxation in each (80 atoms): 77 s on 4 vCPUs (AMD EPYC)", "time_is_shared_with": ["PET-MAD", "PET-OMATPES", "PET-OMat"]}, {"method": "PET-MAD (a learned potential that was trained on r²SCAN), at its own relaxed structure and not DFT's", "program": "UPET 0.3.1; MACE 0.3.16; ASE 3.30", "calculation": "a look by learned potentials", "values": {"volume": 20.3}, "vCPU_hours": 0.5, "longest_run": "The learned potentials MACE-MPA-0, PET-MAD, PET-OMat and PET-OMATPES, relaxation in each (80 atoms): 77 s on 4 vCPUs (AMD EPYC)", "time_is_shared_with": ["PET-OMATPES", "PET-OMat", "MACE-MPA-0"]}, {"method": "PET-OMat (a learned potential that was trained on PBE), at its own relaxed structure and not DFT's", "program": "UPET 0.3.1; MACE 0.3.16; ASE 3.30", "calculation": "a look by learned potentials", "values": {"volume": 21.14}, "vCPU_hours": 0.5, "longest_run": "The learned potentials MACE-MPA-0, PET-MAD, PET-OMat and PET-OMATPES, relaxation in each (80 atoms): 77 s on 4 vCPUs (AMD EPYC)", "time_is_shared_with": ["PET-MAD", "PET-OMATPES", "MACE-MPA-0"]}, {"method": "PET-OMATPES (a learned potential that was trained on r²SCAN), at its own relaxed structure and not DFT's", "program": "UPET 0.3.1; MACE 0.3.16; ASE 3.30", "calculation": "a look by learned potentials", "values": {"volume": 20.36}, "vCPU_hours": 0.5, "longest_run": "The learned potentials MACE-MPA-0, PET-MAD, PET-OMat and PET-OMATPES, relaxation in each (80 atoms): 77 s on 4 vCPUs (AMD EPYC)", "time_is_shared_with": ["PET-MAD", "PET-OMat", "MACE-MPA-0"]}], "the local density approximation": [{"method": "LDA", "program": "our DFT code", "values": {"volume": 19.19, "a": 8.179, "c": 11.472}, "vCPU_hours": 1.4, "longest_run": "Our DFT code, LDA relaxation (40 atoms, 64 k-points, 8 steps): 1.9 min on 16 vCPUs (AMD EPYC)"}], "GGAs": [{"method": "AM05", "program": "VASP 6.6.1", "values": {"volume": 19.96, "a": 8.282, "c": 11.643}}, {"method": "BLYP", "program": "our DFT code", "values": {"volume": 23.08, "a": 8.654, "c": 12.328}, "vCPU_hours": 2.2, "longest_run": "Our DFT code, BLYP relaxation (40 atoms, 64 k-points, 8 steps): 2.3 min on 16 vCPUs (AMD EPYC)"}, {"method": "PBE", "program": "VASP 6.6.1", "values": {"volume": 21.18, "a": 8.442, "c": 11.886}}, {"method": "PBE", "program": "our DFT code", "values": {"volume": 21.15, "a": 8.436, "c": 11.886}, "vCPU_hours": 1.9, "longest_run": "Our DFT code, PBE relaxation (40 atoms, 64 k-points, 5 steps): 1.9 min on 16 vCPUs (AMD EPYC)"}, {"method": "PBEsol", "program": "our DFT code", "values": {"volume": 19.91, "a": 8.274, "c": 11.631}, "vCPU_hours": 2.0, "longest_run": "Our DFT code, PBEsol single point (40 atoms, 18 k-points, spin-polarised): 4.3 min on 4 vCPUs (Intel Xeon)"}, {"method": "PBEsol", "program": "VASP 6.6.1", "values": {"volume": 19.94, "a": 8.28, "c": 11.634}}, {"method": "revPBE", "program": "our DFT code", "values": {"volume": 21.75, "a": 8.513, "c": 12.005}, "vCPU_hours": 1.4, "longest_run": "Our DFT code, revPBE single point (40 atoms, 18 k-points, spin-polarised): 88 s on 4 vCPUs (AMD EPYC)"}, {"method": "RPBE", "program": "our DFT code", "values": {"volume": 21.99, "a": 8.544, "c": 12.051}, "vCPU_hours": 1.4, "longest_run": "Our DFT code, RPBE relaxation (40 atoms, 64 k-points, 5 steps): 92 s on 16 vCPUs (AMD EPYC)"}], "GGAs with dispersion forces": [{"method": "BEEF-vdW", "program": "VASP 6.6.1", "values": {"volume": 21.85, "a": 8.524, "c": 12.026}}, {"method": "optB86b-vdW", "program": "VASP 6.6.1", "values": {"volume": 20.54, "a": 8.359, "c": 11.756}}, {"method": "optB88-vdW", "program": "VASP 6.6.1", "values": {"volume": 21.15, "a": 8.433, "c": 11.897}}, {"method": "PBE+D3", "program": "our DFT code", "values": {"volume": 20.09, "a": 8.299, "c": 11.667}, "vCPU_hours": 2.6, "longest_run": "Our DFT code, PBE+D3 relaxation (40 atoms, 64 k-points, 7 steps): 3.6 min on 16 vCPUs (Intel Xeon)"}, {"method": "rev-vdW-DF2", "program": "VASP 6.6.1", "values": {"volume": 20.71, "a": 8.38, "c": 11.796}}, {"method": "revPBE+D3", "program": "our DFT code", "values": {"volume": 19.65, "a": 8.236, "c": 11.588}, "vCPU_hours": 2.0, "longest_run": "Our DFT code, revPBE+D3 relaxation (40 atoms, 64 k-points, 8 steps): 2.2 min on 16 vCPUs (AMD EPYC)"}, {"method": "rVV10", "program": "VASP 6.6.1", "values": {"volume": 21.74, "a": 8.508, "c": 12.011}}, {"method": "vdW-DF-cx", "program": "VASP 6.6.1", "values": {"volume": 20.14, "a": 8.308, "c": 11.673}}, {"method": "vdW-DF2", "program": "VASP 6.6.1", "values": {"volume": 24.32, "a": 8.778, "c": 12.624}}, {"method": "vdW-DF3-opt2", "program": "VASP 6.6.1", "values": {"volume": 20.63, "a": 8.369, "c": 11.779}}], "meta-GGAs": [{"method": "LAK", "program": "VASP 6.6.1", "values": {"volume": 21.41, "a": 8.471, "c": 11.937}}, {"method": "MS2", "program": "VASP 6.6.1", "values": {"volume": 19.73, "a": 8.255, "c": 11.579}}, {"method": "OFR2", "program": "VASP 6.6.1", "values": {"volume": 19.9, "a": 8.268, "c": 11.646}}, {"method": "revTPSS", "program": "VASP 6.6.1", "values": {"volume": 19.91, "a": 8.272, "c": 11.639}}, {"method": "r²SCAN", "program": "our DFT code", "values": {"volume": 20.29, "a": 8.316, "c": 11.736}, "vCPU_hours": 0.9, "longest_run": "Our DFT code, r²SCAN relaxation (40 atoms, 36 k-points, 4 steps): 53 s on 16 vCPUs (AMD EPYC)"}, {"method": "r²SCAN", "program": "VASP 6.6.1", "values": {"volume": 20.32, "a": 8.335, "c": 11.7}}, {"method": "r²SCAN+D3", "program": "our DFT code", "values": {"volume": 19.88, "a": 8.262, "c": 11.648}, "vCPU_hours": 0.99, "longest_run": "Our DFT code, r²SCAN+D3 relaxation (40 atoms, 36 k-points, 6 steps): 79 s on 16 vCPUs (AMD EPYC)"}, {"method": "r²SCAN+D4", "program": "our DFT code", "values": {"volume": 20.03, "a": 8.282, "c": 11.678}, "vCPU_hours": 1.1, "longest_run": "Our DFT code, r²SCAN+D4 relaxation (40 atoms, 36 k-points, 5 steps): 71 s on 16 vCPUs (AMD EPYC)"}, {"method": "r²SCAN+rVV10", "program": "our DFT code", "values": {"volume": 20.0, "a": 8.279, "c": 11.672}, "vCPU_hours": 1.3, "longest_run": "Our DFT code, r²SCAN+rVV10 relaxation (40 atoms, 36 k-points, 6 steps): 1.8 min on 16 vCPUs (AMD EPYC)"}, {"method": "r²SCAN-L", "program": "VASP 6.6.1", "values": {"volume": 20.58, "a": 8.359, "c": 11.783}}, {"method": "SCAN", "program": "VASP 6.6.1", "values": {"volume": 20.0, "a": 8.288, "c": 11.645}}], "hybrid functionals": [{"method": "B3LYP", "program": "our DFT code", "values": {"volume": 22.15, "a": 8.552, "c": 12.114}, "vCPU_hours": 16, "longest_run": "Our DFT code, B3LYP relaxation (40 atoms, 18 k-points, 8 steps): 22 min on 32 vCPUs (AMD EPYC)"}, {"method": "HSE06", "program": "our DFT code", "values": {"volume": 20.78, "a": 8.391, "c": 11.805}, "vCPU_hours": 12, "longest_run": "Our DFT code, HSE06 relaxation (40 atoms, 18 k-points, 4 steps): 13 min on 32 vCPUs (Intel Xeon)"}, {"method": "HSE06", "program": "VASP 6.6.1", "values": {"volume": 21.01, "a": 8.398, "c": 11.916}}, {"method": "HSE06+D3", "program": "our DFT code", "values": {"volume": 19.66, "a": 8.24, "c": 11.584}, "vCPU_hours": 15, "longest_run": "Our DFT code, HSE06+D3 relaxation (40 atoms, 18 k-points, 5 steps): 16 min on 32 vCPUs (AMD EPYC)"}, {"method": "HSEsol", "program": "our DFT code", "values": {"volume": 19.99, "a": 8.285, "c": 11.65}, "vCPU_hours": 15, "longest_run": "Our DFT code, HSEsol relaxation (40 atoms, 18 k-points, 4 steps): 17 min on 32 vCPUs (Intel Xeon)"}, {"method": "PBE0", "program": "our DFT code", "values": {"volume": 20.7, "a": 8.379, "c": 11.794}, "vCPU_hours": 7.9, "longest_run": "Our DFT code, PBE0 relaxation (40 atoms, 18 k-points, 4 steps): 8.2 min on 32 vCPUs (AMD EPYC)"}, {"method": "r²SCAN0", "program": "our DFT code", "values": {"volume": 20.29, "a": 8.321, "c": 11.721}, "vCPU_hours": 12, "longest_run": "Our DFT code, r²SCAN0 relaxation (40 atoms, 18 k-points, 6 steps): 16 min on 32 vCPUs (AMD EPYC)"}, {"method": "r²SCANh", "program": "our DFT code", "values": {"volume": 20.29, "a": 8.325, "c": 11.709}, "vCPU_hours": 9.0, "longest_run": "Our DFT code, r²SCANh relaxation (40 atoms, 18 k-points, 3 steps): 8.5 min on 32 vCPUs (AMD EPYC)"}]}, "without_a_value": [{"methods": ["r²SCAN in ABINIT"], "why": "It gave no result. Our own script stopped ABINIT's run of band energies, because its log had been silent for 30 minutes. But ABINIT logs only the first k-point of such a run, so it was probably still working. That is listed as an error, though the stop was ours."}]}